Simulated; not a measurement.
{"formula": "Li(H2SO4)3(HSO4)", "space_group": "P1", "property": "spin–orbit splittings at the band edges", "method": {"name": "r²SCAN with spin–orbit coupling", "program": "dft", "known_error": "In our tests on 11 semiconductors with no atom heavier than tellurium, r²SCAN's split-off energies were typically 5% under the measured ones (in Carrier and Wei, arXiv:cond-mat/0403409), while its gaps are usually too narrow, and its spin splittings have had only one test against measurement (Sakano et al., arXiv:1205.3005)."}, "notes": ["The bands, and so the gap, were made self-consistent with spin–orbit coupling, with no atom moved.", "Coordinates of k are in the reciprocal axes of the conventional cell.", "The remaining notes are on the crystal's structure and ground state.", "The gap in r²SCAN+rVV10 is typically 20 to 30% too narrow, by our tests."], "structure": {"cell": {"a": 4.848, "b": 7.224, "c": 8.19, "alpha": 82.64, "beta": 85.77, "gamma": 80.9}, "sites": [["Li", "1a", -0.0006, -0.0024, -0.0063], ["H", "1a", 0.1095, 0.4779, 0.8189], ["H", "1a", 0.3135, 0.5705, 0.3283], ["H", "1a", 0.398, 0.9192, 0.7199], ["H", "1a", 0.5936, 0.0819, 0.2541], ["H", "1a", 0.6771, 0.4158, 0.6412], ["H", "1a", 0.8854, 0.5108, 0.1603], ["H", "1a", 0.985, 0.9802, 0.4895], ["S", "1a", 0.1887, 0.2212, 0.313], ["S", "1a", 0.4583, 0.2591, 0.8271], ["S", "1a", 0.5382, 0.7315, 0.1479], ["S", "1a", 0.7999, 0.7714, 0.6667], ["O", "1a", 0.1015, 0.1377, 0.4783], ["O", "1a", 0.101, 0.1317, 0.1823], ["O", "1a", 0.104, 0.4276, 0.2972], ["O", "1a", 0.2684, 0.4286, 0.8918], ["O", "1a", 0.303, 0.7709, 0.047], ["O", "1a", 0.2971, 0.1089, 0.819], ["O", "1a", 0.4498, 0.6627, 0.328], ["O", "1a", 0.5146, 0.1991, 0.303], ["O", "1a", 0.4766, 0.8006, 0.6712], ["O", "1a", 0.5405, 0.325, 0.6451], ["O", "1a", 0.6974, 0.882, 0.1593], ["O", "1a", 0.6964, 0.2216, 0.9253], ["O", "1a", 0.7311, 0.5636, 0.0832], ["O", "1a", 0.8812, 0.5669, 0.6802], ["O", "1a", 0.8937, 0.8506, 0.4962], ["O", "1a", 0.8929, 0.8652, 0.7918]], "relaxed_in": "r²SCAN+rVV10", "starting_structure": "a calculated one from the Materials Project"}, "values": {"r²SCAN_gap_without_the_coupling_eV": 6.89, "r²SCAN_gap_with_the_coupling_eV": 6.89, "valence_top_at": "near k = (−0.13, 0.38, 0.08)", "conduction_bottom_at": "Γ", "valence_spin_splitting_meV": 1, "conduction_spin_splitting_meV": 0, "conduction_spin_splitting_coefficient_α_eV_Å": "under 0.05"}, "ground_state": {"method": "r²SCAN+rVV10", "program": "dft", "energy_above_hull_meV_per_atom": 0, "magnetic_order": "none"}, "notes_on_the_results": {"notes": ["Without the coupling, neither edge is a threefold level that lies clear of the other bands, so no split-off energy is given.", "Spins at the valence edge: the band's two branches lie within 1 meV of each other. The edge is a valley away from the k-points at which time reversal makes them meet, so it has no linear coefficient.", "Spins at the conduction edge: the band's two branches lie within 1 meV of each other. Near Γ they have no splitting that is linear in k, or one with a coefficient under 0.05 eV Å."]}, "run_times": {"this_property": ["r²SCAN single point, 2 runs (28 atoms): 8 s (40 k-points) and 20 s (144 k-points) on 16 vCPUs (Intel Xeon).", "r²SCAN single point with band energies, 2 runs (28 atoms, 40 k-points): 10 s (bands at 22 k-points) and 39 s (bands at 132 k-points) on 16 vCPUs (Intel Xeon).", "r²SCAN+SOC single point with band energies (28 atoms, 40 k-points, with a search for the band edges over many further k-points): 1.8 min on 16 vCPUs (Intel Xeon).", "Together these used 50 vCPU-minutes."]}}